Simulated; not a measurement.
{"formula": "Cs4CaCl6", "space_group": "R-3c", "property": "electric field gradients and quadrupole couplings", "method": {"name": "r²SCAN+rVV10", "program": "dft", "known_error": "In our tests on 74 crystals, 83 quadrupole couplings of various elements lay typically 10% from the measured ones, and within 25% four times in five, though small ones can be far off."}, "notes": ["The gradients are for atoms at rest. Vzz is the tensor's principal value of largest size. A coupling is the size of eQVzz/h, for the isotope's tabulated quadrupole moment Q (Stone, IAEA, INDC(NDS)-0833, 2021). A site's number counts its element's sites in the structure's order.", "The remaining notes are on the crystal's structure and ground state.", "The gap of a halide in r²SCAN+rVV10 is typically 25 to 35% too narrow, by our tests."], "structure": {"cell": {"a": 12.896, "c": 16.521}, "sites": [["Cs", "6a", 0, 0, 0.25], ["Cs", "18e", 0.3671, 0, 0.25], ["Ca", "6b", 0, 0, 0], ["Cl", "36f", 0.0231, 0.1839, 0.4037]], "relaxed_in": "r²SCAN+rVV10", "starting_structure": "a calculated one from the Alexandria database"}, "values": {"sites": {"Cs1": {"Vzz_1e21_V_per_m2": -12.5, "asymmetry": 0.0, "isotope": "133Cs", "quadrupole_coupling_size_MHz": 1.04, "highest_NQR_line_MHz": 0.223}, "Cs2": {"Vzz_1e21_V_per_m2": -5.27, "asymmetry": 0.08, "isotope": "133Cs", "quadrupole_coupling_size_MHz": 0.437, "highest_NQR_line_MHz": 0.094}, "Ca": {"Vzz_1e21_V_per_m2": -0.034, "asymmetry": 0.0, "isotope": "43Ca", "quadrupole_coupling_size_MHz": 0.034, "highest_NQR_line_MHz": 0.007}, "Cl": {"Vzz_1e21_V_per_m2": 2.07, "asymmetry": 0.48, "Vzz_axis": "towards a neighbouring Ca", "isotope": "35Cl", "quadrupole_coupling_size_MHz": 4.09, "highest_NQR_line_MHz": 2.12}}}, "ground_state": {"method": "r²SCAN+rVV10", "program": "dft", "energy_above_hull_meV_per_atom": 10, "magnetic_order": "none"}, "notes_on_the_results": {"notes": ["By Löwdin's projections, Cl's p orbital along the axis of Vzz holds 1.82 electrons, and the two across it 1.84 each on average. These counts move charge from anions to cations, so they compare only between sites with like neighbours, and to about 0.03 electron. In our tests an imbalance of under 0.2 electron followed the gradient poorly."]}, "run_times": {"this_property": ["r²SCAN+rVV10 single point with electric field gradients (22 atoms, 54 k-points): 16 s on 16 vCPUs (Intel Xeon).", "r²SCAN+rVV10 single point (22 atoms, 54 k-points): 12 s on 16 vCPUs (AMD EPYC).", "Together these used 7.5 vCPU-minutes."]}}